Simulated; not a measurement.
{"formula": "Cs", "space_group": "Im-3m", "property": "relaxed structure and ground state", "method": {"name": "vdW-DF3-opt2", "program": "VASP 6.6.1", "in_general": "The crystal is relaxed with density functional theory in VASP, a plane-wave PAW code, using vdW-DF3-opt2, a nonlocal van der Waals functional, with spin. DFT starts from a learned potential's guess (PET-MAD or PET-OMat) where that lies near the starting structure, and from the starting structure too where the guess goes far. A few collinear magnetic orders are tried wherever a moment survives, and the relaxation keeps the starting symmetry unless such an order lowers it. All this is at 0 K, for perfectly ordered crystals, without zero-point energy, spin–orbit coupling or a Hubbard U. VASP gives the energies, forces and stresses, and our own optimiser moves the atoms and the cell, with the stress corrected for the finite cutoff."}, "structure": {"cell": {"a": 5.935}, "sites": [["Cs", "2a", 0, 0, 0]], "relaxed_in": "vdW-DF3-opt2", "starting_structure": "a measured one from the Crystallography Open Database", "before_relaxation": {"space_group": "Im-3m", "cell": {"a": 6.067}, "sites": [["Cs", "2a", 0, 0, 0]]}}, "values": {"volume_Å3_per_atom": 104.54, "density_g_per_cm3": 2.11, "formation_energy_eV_per_atom": 0.0, "band_gap_eV": 0.0, "magnetic_order": "none"}, "measured": ["Measured at 78 K: a = 6.067 Å (Barrett, Acta Crystallographica, 1956; COD 9011011). The relaxed volume is 6.4% smaller."], "notes_on_the_results": {"notes": ["Relaxed Cs: space group Im-3m, 1 atom in the primitive cell, 104.54 Å³ per atom, 2.11 g/cm³", "Neighbours: Cs has 8 Cs at 5.14 Å [cube].", "Formation energy: 0.000 eV per atom, from bcc Cs (space group Im-3m).", "Magnetism: no moments survive from a start with parallel spins. The first, coarse run had moments, which died in the relaxation.", "Band gap (vdW-DF3-opt2): none, so it is a metal. The density of states at the Fermi level, averaged over about 0.1 eV, is 1.39 per eV per atom."]}, "run_times": {"this_calculation": ["VASP, vdW-DF3-opt2 single point (1 atom, 4×4×4 k-mesh, spin-polarised, light settings): 13 s on 16 vCPUs (Intel Xeon).", "The learned potential PET-OMat, finite-difference Hessian to precondition DFT's relaxation, 3 runs (1 atom): 6 to 8 s each on 4 vCPUs (AMD EPYC), summing to 22 s.", "VASP, vdW-DF3-opt2 relaxation, 3 runs (1 atom): from 61 s (11×11×11 k-mesh, 3 steps) to 86 s (8×8×8 k-mesh, spin-polarised, 5 steps) on 16 vCPUs (AMD EPYC), summing to 3.5 min.", "VASP, vdW-DF3-opt2 single point with band energies (1 atom, 8×8×8 k-mesh, bands at 50 k-points): 34 s on 16 vCPUs (AMD EPYC).", "Together these used 70 vCPU-minutes."]}}